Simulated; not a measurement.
{"series": "Permittivity and gap: perovskite ASnO₃, as a (001) film at 0% biaxial strain", "what_changes": "A", "about": "These values are gathered from the members' own records, and the series may have further members that aren't given here. A pair of members is compared in the methods that have both. The methods disagree on it if two put it in opposite orders, each by more than any stated margin, and it's otherwise too close to tell if one is within that margin. Signs are counted likewise. A percentage is null where the mean size is within the margin. Agreement between methods doesn't show that they're right.", "quantities": [{"quantity": "1000 over the static permittivity normal to the film", "methods_and_checks": ["DFT in VASP at 0 K, in small ordered cells, from structures that the learned potential PET-MAD proposed. Each functional has its own relaxations. A ferroelectric cell's permittivity is that of one frozen domain. So a dopant or strain that makes it more polar can lower it here, and yet raise it at room temperature, by bringing the Curie point nearer. No such permittivity has a check against measurements. Of the checks against measurements that bear on such cells, r²SCAN+rVV10 passed 2 and missed 1, as the members' records say."], "members": [{"member": "Ba", "note": "Its own record lists a doubt.", "r²SCAN+rVV10": 54.5, "PBEsol": 46.2, "LDA": 48.8}, {"member": "Sr", "r²SCAN+rVV10": 62.9, "PBEsol": 60.0, "LDA": 63.8}], "agreement": {"margin": 0.6, "all methods": {"on_each_member's_sign": {"agree": 2, "disagree": 0}, "on_each_pair's_order": {"agree": 1, "disagree": 0}}, "PBEsol against r²SCAN+rVV10": {"on_each_member's_sign": {"agree": 2, "disagree": 0}, "on_each_pair's_order": {"agree": 1, "disagree": 0}, "mean_difference": -5.6, "mean_absolute_difference_as_percent_of_the_mean_size": 9.5, "mean_absolute_difference_in_changes_between_members_as_percent_of_their_mean_size": 64.3}, "LDA against r²SCAN+rVV10": {"on_each_member's_sign": {"agree": 2, "disagree": 0}, "on_each_pair's_order": {"agree": 1, "disagree": 0}, "mean_difference": -2.4, "mean_absolute_difference_as_percent_of_the_mean_size": 5.6, "mean_absolute_difference_in_changes_between_members_as_percent_of_their_mean_size": 78.6}}}, {"quantity": "1000 over the mean static permittivity", "methods_and_checks": ["DFT in VASP at 0 K, in small ordered cells, from structures that the learned potential PET-MAD proposed. Each functional has its own relaxations. A ferroelectric cell's permittivity is that of one frozen domain. So a dopant or strain that makes it more polar can lower it here, and yet raise it at room temperature, by bringing the Curie point nearer. No such permittivity has a check against measurements. Of the checks against measurements that bear on such cells, r²SCAN+rVV10 passed 2 and missed 1, as the members' records say."], "members": [{"member": "Ba", "note": "Its own record lists a doubt.", "r²SCAN+rVV10": 54.6, "PBEsol": 46.5, "LDA": 49.0}, {"member": "Sr", "r²SCAN+rVV10": 62.3, "PBEsol": 58.2, "LDA": 62.1}], "agreement": {"margin": 0.6, "all methods": {"on_each_member's_sign": {"agree": 2, "disagree": 0}, "on_each_pair's_order": {"agree": 1, "disagree": 0}}, "PBEsol against r²SCAN+rVV10": {"on_each_member's_sign": {"agree": 2, "disagree": 0}, "on_each_pair's_order": {"agree": 1, "disagree": 0}, "mean_difference": -6.1, "mean_absolute_difference_as_percent_of_the_mean_size": 10.4, "mean_absolute_difference_in_changes_between_members_as_percent_of_their_mean_size": 51.9}, "LDA against r²SCAN+rVV10": {"on_each_member's_sign": {"agree": 2, "disagree": 0}, "on_each_pair's_order": {"agree": 1, "disagree": 0}, "mean_difference": -2.9, "mean_absolute_difference_as_percent_of_the_mean_size": 5.0, "mean_absolute_difference_in_changes_between_members_as_percent_of_their_mean_size": 70.1}}}, {"quantity": "the permittivity between fields of ±1 MV/cm normal to the film", "methods_and_checks": ["DFT in VASP at 0 K, in small ordered cells, from structures that the learned potential PET-MAD proposed. Each functional has its own relaxations. For such cells it has no check against measurements."], "members": [{"member": "Ba", "note": "Its own record lists a doubt.", "r²SCAN+rVV10": 18.3, "PBEsol": 21.6, "LDA": 20.5}, {"member": "Sr", "r²SCAN+rVV10": 15.8, "PBEsol": 16.6, "LDA": 15.6}], "agreement": {"margin": 0.5, "all methods": {"on_each_member's_sign": {"agree": 2, "disagree": 0}, "on_each_pair's_order": {"agree": 1, "disagree": 0}}, "PBEsol against r²SCAN+rVV10": {"on_each_member's_sign": {"agree": 2, "disagree": 0}, "on_each_pair's_order": {"agree": 1, "disagree": 0}, "mean_difference": 2.05, "mean_absolute_difference_as_percent_of_the_mean_size": 12.0, "mean_absolute_difference_in_changes_between_members_as_percent_of_their_mean_size": 100.0}, "LDA against r²SCAN+rVV10": {"on_each_member's_sign": {"agree": 2, "disagree": 0}, "on_each_pair's_order": {"agree": 1, "disagree": 0}, "mean_difference": 1.0, "mean_absolute_difference_as_percent_of_the_mean_size": 7.0, "mean_absolute_difference_in_changes_between_members_as_percent_of_their_mean_size": 96.0}}}, {"quantity": "the gap, in eV", "methods_and_checks": ["DFT in VASP at 0 K, in small ordered cells, from structures that the learned potential PET-MAD proposed. Each functional has its own relaxations, but for the hybrids and any G₀W₀, which are on the r²SCAN+rVV10 structures. Of the checks against measurements that bear on such cells, HSE06 passed 1 and missed none, as the members' records say."], "members": [{"member": "Ba", "note": "Its own record lists a doubt.", "r²SCAN+rVV10": 1.62, "PBEsol": 0.96, "LDA": 1.21, "HSE06": 2.63, "dielectric-dependent hybrid": 2.9, "G₀W₀": 2.7}, {"member": "Sr", "r²SCAN+rVV10": 2.67, "PBEsol": 2.0, "LDA": 2.26, "HSE06": 3.63, "dielectric-dependent hybrid": 4.14}], "agreement": {"margin": 0.02, "all methods": {"on_each_member's_sign": {"agree": 2, "disagree": 0}, "on_each_pair's_order": {"agree": 1, "disagree": 0}}, "PBEsol against r²SCAN+rVV10": {"on_each_member's_sign": {"agree": 2, "disagree": 0}, "on_each_pair's_order": {"agree": 1, "disagree": 0}, "mean_difference": -0.665, "mean_absolute_difference_as_percent_of_the_mean_size": 31.0, "mean_absolute_difference_in_changes_between_members_as_percent_of_their_mean_size": 1.0}, "LDA against r²SCAN+rVV10": {"on_each_member's_sign": {"agree": 2, "disagree": 0}, "on_each_pair's_order": {"agree": 1, "disagree": 0}, "mean_difference": -0.41, "mean_absolute_difference_as_percent_of_the_mean_size": 19.1, "mean_absolute_difference_in_changes_between_members_as_percent_of_their_mean_size": 0.0}, "HSE06 against r²SCAN+rVV10": {"on_each_member's_sign": {"agree": 2, "disagree": 0}, "on_each_pair's_order": {"agree": 1, "disagree": 0}, "mean_difference": 0.985, "mean_absolute_difference_as_percent_of_the_mean_size": 45.9, "mean_absolute_difference_in_changes_between_members_as_percent_of_their_mean_size": 4.8}, "dielectric-dependent hybrid against r²SCAN+rVV10": {"on_each_member's_sign": {"agree": 2, "disagree": 0}, "on_each_pair's_order": {"agree": 1, "disagree": 0}, "mean_difference": 1.37, "mean_absolute_difference_as_percent_of_the_mean_size": 64.1, "mean_absolute_difference_in_changes_between_members_as_percent_of_their_mean_size": 18.1}}}]}